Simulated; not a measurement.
{"series": "Selective deposition: a molecule's loss from a layer of pyridine on bare Mo(110), by each co-reactant", "what_changes": "the co-reactant", "about": "These values are gathered from the members' own records, and the series may have further members that aren't given here. A pair of members is compared in the methods that have both. The methods disagree on it if two put it in opposite orders, each by more than any stated margin, and it's otherwise too close to tell if one is within that margin. Signs are counted likewise. A percentage is null where the mean size is within the margin. Agreement between methods doesn't show that they're right.", "quantities": [{"quantity": "the energy of the fastest reaction's top, from the reactants, in eV", "methods_and_checks": ["Each member is the first loss from one small, full layer, of a molecule from its better-held half (or of the nearest pairs, for a disulfide). A molecule's going back as it came is left out of the losses by heat. Which sorts were searched depends on what lies near those molecules, such as a proton of the face's, so a difference between members may be their packings' doing. A lower path, or another reaction altogether, may exist. Plane-wave PAW DFT on slabs in the DFT code. Learned potentials proposed the structures, r²SCAN+rVV10 converged them, and any other method is a single point on those. Energies have no zero-point terms. The fastest of the searched reactions is taken for each member, by transition-state theory at 250 °C and 10 Pa, so its sort can change along the series. No rate can exceed the gas's collisions with a site. A star marks what is bound to the surface, and an amorphous face is one small patch, whose sites may not be typical. A product can fall back until its by-product leaves, or until a further step uses it up, which is assumed to take a second. An H atom that splits off an arriving molecule on a metal is assumed not to return. This method's transition states missed our check against measurements: r²SCAN+rVV10 put 18 of 19, mostly of small molecules on silicon and metals, lower against the gas than experiments do, and was off by 0.38 eV on average (76% of their mean size, or 3.7 decades in a rate at 250 °C), and rev-vdW-DF2 by 0.30 eV (59%). A second check judged r²SCAN+rVV10's mean errors by pass marks that we fixed beforehand. Its measurements are mostly of small molecules, and its desorptions mostly of weakly bound ones, near 200 K. The 55 free-energy barriers to desorption from metals were 22% off, mostly too high, which passes, but is no better than guessing one value for all (rev-vdW-DF2 was 30% off, mostly too low, and misses). Without Au and Ag r²SCAN+rVV10's error is 32%, which would miss. The 31 on bare oxides and graphite were 18% off, which passes (rev-vdW-DF2 was 29% off, and misses). The 20 prefactors of desorption were 1.5 decades off, mostly too high, which only just passes, but is no better than guessing one value for all. The 16 free-energy barriers to a first reaction on metals were 26% off, mostly too low, which misses (rev-vdW-DF2 was 26% off, mostly too low, and misses). The 14 free-energy barriers to a layer's decomposition on metals were 51% off, mostly too high, which misses, and is no better than guessing one value for all (rev-vdW-DF2 was 50% off, and misses). The worst was four times too high, in a perfect layer that left its fragments no free site, and 3 more layers gave no value. The 10 chances that a precursor reacts at a collision were 4.2 decades off, too high in 8, which misses, and is no better than guessing one value for all (rev-vdW-DF2 was 4.0 decades off, too high in 8, and misses). About half of those references are our estimates from the dose that saturates a face, whereas the calculation is for its best site. The 12 chances that H₂ or CH₄ reacts at a collision with a metal were 1.6 decades off, too high in 12, which passes (rev-vdW-DF2 was 1.0 decades off, too high in 10, and passes). The 43 full layers' densities were 27% off, which misses. On metals the outcome was right for 42 of 43 molecules that react on heating, and 18 of 27 that leave whole, which misses. Another 5 of its slowest cases hadn't ended. No rate was checked for a precursor of Mo, Ru or Hf, on a native oxide, or for any precursor on a layer. These are calculated steps on ideal slabs, and no forecast of whether or where a film grows, even where the methods agree. A rule that we built on such steps called 22 of 50 published cases of selective deposition rightly (44%), where always saying “no selectivity” gets 25."], "members": [{"member": "H₂ [hydrogen]", "note": "C₅H₄N* + H₂ → pyridine + H*. Its saddle is DFT's version of a proposed path's top, and wasn't joined to the reactants and the product, so a higher one may lie on the way. The saddle relaxes back to a split H₂, whose energy is known only in r²SCAN+rVV10. The other methods' rates shift that by their median difference in 35 like losses on this face. In r²SCAN+rVV10 its products lie 0.94 eV above that top, which can matter more to its rate. Its cell is the wider one. The layer is crowded, in that its weakest molecule gains 1.4 eV less than a lone one in r²SCAN+rVV10. Any one molecule's loss can relieve that, so a fast loss may only thin the layer.", "r²SCAN+rVV10": 0.02, "rev-vdW-DF2": 0.14, "optB88-vdW": 0.24}, {"member": "H₂O [water]", "note": "C₅H₄N* + H₂O → pyridine + OH*. In r²SCAN+rVV10 its products lie 0.32 eV above that top, which can matter more to its rate. Its cell is the wider one. The layer is crowded, in that its weakest molecule gains 1.4 eV less than a lone one in r²SCAN+rVV10. Any one molecule's loss can relieve that, so a fast loss may only thin the layer. ", "r²SCAN+rVV10": 0.38, "rev-vdW-DF2": 0.5, "optB88-vdW": 0.53}], "agreement": {"margin": 0.03, "all methods": {"on_each_member's_sign": {"agree": 1, "disagree": 0, "too_close_to_tell": 1}, "on_each_pair's_order": {"agree": 1, "disagree": 0}}, "rev-vdW-DF2 against r²SCAN+rVV10": {"on_each_member's_sign": {"agree": 1, "disagree": 0, "too_close_to_tell": 1}, "on_each_pair's_order": {"agree": 1, "disagree": 0}, "mean_difference": 0.12, "mean_absolute_difference_as_percent_of_the_mean_size": 60.0, "mean_absolute_difference_in_changes_between_members_as_percent_of_their_mean_size": 0.0}, "optB88-vdW against r²SCAN+rVV10": {"on_each_member's_sign": {"agree": 1, "disagree": 0, "too_close_to_tell": 1}, "on_each_pair's_order": {"agree": 1, "disagree": 0}, "mean_difference": 0.185, "mean_absolute_difference_as_percent_of_the_mean_size": 92.5, "mean_absolute_difference_in_changes_between_members_as_percent_of_their_mean_size": 19.4}}}, {"quantity": "the fastest reaction's barrier from the bound molecule, in eV", "methods_and_checks": ["Each member is the first loss from one small, full layer, of a molecule from its better-held half (or of the nearest pairs, for a disulfide). A molecule's going back as it came is left out of the losses by heat. Which sorts were searched depends on what lies near those molecules, such as a proton of the face's, so a difference between members may be their packings' doing. A lower path, or another reaction altogether, may exist. Plane-wave PAW DFT on slabs in the DFT code. Learned potentials proposed the structures, r²SCAN+rVV10 converged them, and any other method is a single point on those. Energies have no zero-point terms. The fastest of the searched reactions is taken for each member, by transition-state theory at 250 °C and 10 Pa, so its sort can change along the series. No rate can exceed the gas's collisions with a site. A star marks what is bound to the surface, and an amorphous face is one small patch, whose sites may not be typical. A product can fall back until its by-product leaves, or until a further step uses it up, which is assumed to take a second. An H atom that splits off an arriving molecule on a metal is assumed not to return. This method's transition states missed our check against measurements: r²SCAN+rVV10 put 18 of 19, mostly of small molecules on silicon and metals, lower against the gas than experiments do, and was off by 0.38 eV on average (76% of their mean size, or 3.7 decades in a rate at 250 °C), and rev-vdW-DF2 by 0.30 eV (59%). A second check judged r²SCAN+rVV10's mean errors by pass marks that we fixed beforehand. Its measurements are mostly of small molecules, and its desorptions mostly of weakly bound ones, near 200 K. The 55 free-energy barriers to desorption from metals were 22% off, mostly too high, which passes, but is no better than guessing one value for all (rev-vdW-DF2 was 30% off, mostly too low, and misses). Without Au and Ag r²SCAN+rVV10's error is 32%, which would miss. The 31 on bare oxides and graphite were 18% off, which passes (rev-vdW-DF2 was 29% off, and misses). The 20 prefactors of desorption were 1.5 decades off, mostly too high, which only just passes, but is no better than guessing one value for all. The 16 free-energy barriers to a first reaction on metals were 26% off, mostly too low, which misses (rev-vdW-DF2 was 26% off, mostly too low, and misses). The 14 free-energy barriers to a layer's decomposition on metals were 51% off, mostly too high, which misses, and is no better than guessing one value for all (rev-vdW-DF2 was 50% off, and misses). The worst was four times too high, in a perfect layer that left its fragments no free site, and 3 more layers gave no value. The 10 chances that a precursor reacts at a collision were 4.2 decades off, too high in 8, which misses, and is no better than guessing one value for all (rev-vdW-DF2 was 4.0 decades off, too high in 8, and misses). About half of those references are our estimates from the dose that saturates a face, whereas the calculation is for its best site. The 12 chances that H₂ or CH₄ reacts at a collision with a metal were 1.6 decades off, too high in 12, which passes (rev-vdW-DF2 was 1.0 decades off, too high in 10, and passes). The 43 full layers' densities were 27% off, which misses. On metals the outcome was right for 42 of 43 molecules that react on heating, and 18 of 27 that leave whole, which misses. Another 5 of its slowest cases hadn't ended. No rate was checked for a precursor of Mo, Ru or Hf, on a native oxide, or for any precursor on a layer. These are calculated steps on ideal slabs, and no forecast of whether or where a film grows, even where the methods agree. A rule that we built on such steps called 22 of 50 published cases of selective deposition rightly (44%), where always saying “no selectivity” gets 25."], "members": [{"member": "H₂ [hydrogen]", "note": "C₅H₄N* + H₂ → pyridine + H*. Its saddle is DFT's version of a proposed path's top, and wasn't joined to the reactants and the product, so a higher one may lie on the way. The saddle relaxes back to a split H₂, whose energy is known only in r²SCAN+rVV10. The other methods' rates shift that by their median difference in 35 like losses on this face. In r²SCAN+rVV10 its products lie 0.94 eV above that top, which can matter more to its rate. Its cell is the wider one. The layer is crowded, in that its weakest molecule gains 1.4 eV less than a lone one in r²SCAN+rVV10. Any one molecule's loss can relieve that, so a fast loss may only thin the layer.", "r²SCAN+rVV10": 0.07, "rev-vdW-DF2": 0.2, "optB88-vdW": 0.32}, {"member": "H₂O [water]", "note": "C₅H₄N* + H₂O → pyridine + OH*. In r²SCAN+rVV10 its products lie 0.32 eV above that top, which can matter more to its rate. Its cell is the wider one. The layer is crowded, in that its weakest molecule gains 1.4 eV less than a lone one in r²SCAN+rVV10. Any one molecule's loss can relieve that, so a fast loss may only thin the layer. ", "r²SCAN+rVV10": 0.73, "rev-vdW-DF2": 0.77, "optB88-vdW": 0.84}], "agreement": {"margin": 0.03, "all methods": {"on_each_member's_sign": {"agree": 2, "disagree": 0}, "on_each_pair's_order": {"agree": 1, "disagree": 0}}, "rev-vdW-DF2 against r²SCAN+rVV10": {"on_each_member's_sign": {"agree": 2, "disagree": 0}, "on_each_pair's_order": {"agree": 1, "disagree": 0}, "mean_difference": 0.085, "mean_absolute_difference_as_percent_of_the_mean_size": 21.3, "mean_absolute_difference_in_changes_between_members_as_percent_of_their_mean_size": 13.6}, "optB88-vdW against r²SCAN+rVV10": {"on_each_member's_sign": {"agree": 2, "disagree": 0}, "on_each_pair's_order": {"agree": 1, "disagree": 0}, "mean_difference": 0.18, "mean_absolute_difference_as_percent_of_the_mean_size": 45.0, "mean_absolute_difference_in_changes_between_members_as_percent_of_their_mean_size": 21.2}}}, {"quantity": "the fastest reaction's effective free-energy barrier G at 250 °C and 10 Pa, in eV, such that its rate for a site is (kT/h) exp(−G/kT)", "methods_and_checks": ["Each member is the first loss from one small, full layer, of a molecule from its better-held half (or of the nearest pairs, for a disulfide). A molecule's going back as it came is left out of the losses by heat. Which sorts were searched depends on what lies near those molecules, such as a proton of the face's, so a difference between members may be their packings' doing. A lower path, or another reaction altogether, may exist. Plane-wave PAW DFT on slabs in the DFT code. Learned potentials proposed the structures, r²SCAN+rVV10 converged them, and any other method is a single point on those. Energies have no zero-point terms. The fastest of the searched reactions is taken for each member, by transition-state theory at 250 °C and 10 Pa, so its sort can change along the series. No rate can exceed the gas's collisions with a site. A star marks what is bound to the surface, and an amorphous face is one small patch, whose sites may not be typical. A product can fall back until its by-product leaves, or until a further step uses it up, which is assumed to take a second. An H atom that splits off an arriving molecule on a metal is assumed not to return. This method's transition states missed our check against measurements: r²SCAN+rVV10 put 18 of 19, mostly of small molecules on silicon and metals, lower against the gas than experiments do, and was off by 0.38 eV on average (76% of their mean size, or 3.7 decades in a rate at 250 °C), and rev-vdW-DF2 by 0.30 eV (59%). A second check judged r²SCAN+rVV10's mean errors by pass marks that we fixed beforehand. Its measurements are mostly of small molecules, and its desorptions mostly of weakly bound ones, near 200 K. The 55 free-energy barriers to desorption from metals were 22% off, mostly too high, which passes, but is no better than guessing one value for all (rev-vdW-DF2 was 30% off, mostly too low, and misses). Without Au and Ag r²SCAN+rVV10's error is 32%, which would miss. The 31 on bare oxides and graphite were 18% off, which passes (rev-vdW-DF2 was 29% off, and misses). The 20 prefactors of desorption were 1.5 decades off, mostly too high, which only just passes, but is no better than guessing one value for all. The 16 free-energy barriers to a first reaction on metals were 26% off, mostly too low, which misses (rev-vdW-DF2 was 26% off, mostly too low, and misses). The 14 free-energy barriers to a layer's decomposition on metals were 51% off, mostly too high, which misses, and is no better than guessing one value for all (rev-vdW-DF2 was 50% off, and misses). The worst was four times too high, in a perfect layer that left its fragments no free site, and 3 more layers gave no value. The 10 chances that a precursor reacts at a collision were 4.2 decades off, too high in 8, which misses, and is no better than guessing one value for all (rev-vdW-DF2 was 4.0 decades off, too high in 8, and misses). About half of those references are our estimates from the dose that saturates a face, whereas the calculation is for its best site. The 12 chances that H₂ or CH₄ reacts at a collision with a metal were 1.6 decades off, too high in 12, which passes (rev-vdW-DF2 was 1.0 decades off, too high in 10, and passes). The 43 full layers' densities were 27% off, which misses. On metals the outcome was right for 42 of 43 molecules that react on heating, and 18 of 27 that leave whole, which misses. Another 5 of its slowest cases hadn't ended. No rate was checked for a precursor of Mo, Ru or Hf, on a native oxide, or for any precursor on a layer. These are calculated steps on ideal slabs, and no forecast of whether or where a film grows, even where the methods agree. A rule that we built on such steps called 22 of 50 published cases of selective deposition rightly (44%), where always saying “no selectivity” gets 25."], "members": [{"member": "H₂ [hydrogen]", "note": "C₅H₄N* + H₂ → pyridine + H*. Its saddle is DFT's version of a proposed path's top, and wasn't joined to the reactants and the product, so a higher one may lie on the way. The saddle relaxes back to a split H₂, whose energy is known only in r²SCAN+rVV10. The other methods' rates shift that by their median difference in 35 like losses on this face. In r²SCAN+rVV10 its products lie 0.94 eV above that top, which can matter more to its rate. In r²SCAN+rVV10 that rate is 10^-5.9 s⁻¹. Its cell is the wider one. The layer is crowded, in that its weakest molecule gains 1.4 eV less than a lone one in r²SCAN+rVV10. Any one molecule's loss can relieve that, so a fast loss may only thin the layer.", "r²SCAN+rVV10": 1.97, "rev-vdW-DF2": 1.64, "optB88-vdW": 1.61}, {"member": "H₂O [water]", "note": "C₅H₄N* + H₂O → pyridine + OH*. In r²SCAN+rVV10 its products lie 0.32 eV above that top, which can matter more to its rate. In r²SCAN+rVV10 that rate is 10^-5.7 s⁻¹. Its cell is the wider one. The layer is crowded, in that its weakest molecule gains 1.4 eV less than a lone one in r²SCAN+rVV10. Any one molecule's loss can relieve that, so a fast loss may only thin the layer. ", "r²SCAN+rVV10": 1.94, "rev-vdW-DF2": 1.82, "optB88-vdW": 1.76}], "agreement": {"margin": 0.05, "all methods": {"on_each_member's_sign": {"agree": 2, "disagree": 0}, "on_each_pair's_order": {"agree": 0, "disagree": 0, "too_close_to_tell": 1}}, "rev-vdW-DF2 against r²SCAN+rVV10": {"on_each_member's_sign": {"agree": 2, "disagree": 0}, "on_each_pair's_order": {"agree": 0, "disagree": 0, "too_close_to_tell": 1}, "mean_difference": -0.225, "mean_absolute_difference_as_percent_of_the_mean_size": 11.5, "mean_absolute_difference_in_changes_between_members_as_percent_of_their_mean_size": null}, "optB88-vdW against r²SCAN+rVV10": {"on_each_member's_sign": {"agree": 2, "disagree": 0}, "on_each_pair's_order": {"agree": 0, "disagree": 0, "too_close_to_tell": 1}, "mean_difference": -0.27, "mean_absolute_difference_as_percent_of_the_mean_size": 13.8, "mean_absolute_difference_in_changes_between_members_as_percent_of_their_mean_size": null}}}]}